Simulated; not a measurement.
{"formula": "Na2UPuTe4", "space_group": "P2/m", "property": "relaxed structure and formation energy", "method": {"name": "r²SCAN+rVV10", "program": "dft", "known_error": "On compounds of Pa to Cm in our tests, with or without rVV10, it missed over 50 measured formation enthalpies by 0.07 to 0.08 eV per atom and 147 volumes by 2.2% on average."}, "notes": ["A learned potential took the relaxation's first steps, and DFT finished it. No distortion of lower symmetry was looked for, except any that an order of spins or orbitals brings, so the crystal may be unstable against one.", "The values with spin–orbit coupling rest on a further run, with no atom moved and the spins started along c. All the others leave it out. With Pa to Cm we haven't tested the coupling's effect on the formation energy against measurement, and it can differ much between functionals and between programs.", "The hull is built from a list of measured and predicted phases of these elements, in the same method. Most of those were relaxed by a learned potential and then loosely by DFT, which in a few left the potential's cell as it was.", "In our tests the cohesive energies of Th to Cm missed by up to 1 eV per atom.", "The density takes Pu's mass number as 244.", "A label such as Na1 counts that element's sites, in the structure's order.", "The formation energy is relative to bcc Na, α-U, distorted δ-Pu (not its usual form, antiferromagnetic in r²SCAN+rVV10, unlike the real metal) and trigonal Te.", "Our list of phases has no other structure of this formula, so none was compared.", "A partly filled 5f shell has several states in r²SCAN, and a calculation can end in one that is up to 0.1 eV per atom above the lowest, with another gap and another ranking of the magnetic orders. In our tests, r²SCAN's volumes for metals with moments on uranium, plutonium or americium ran from 6% too small to 15% too large.", "The moments on uranium and plutonium are the spins alone, without the orbital moment, which opposes the spin and is usually as large or larger. The real moments on uranium and plutonium, and their order, may be quite different, and in many such metals they vanish. With five 5f electrons plutonium's real moment is about 1 μB at most, and with six it is zero, so a larger spin here doesn't mean a larger real moment.", "Uranium and plutonium have no stable isotopes, so this crystal is radioactive.", "r²SCAN+rVV10 can give a metal moments that are too large, or that the real one lacks, and can choose the wrong order."], "caution": "Some of these results are doubtful; see the notes after them.", "structure": {"cell": {"a": 7.806, "b": 4.493, "c": 7.864, "beta": 109.35}, "sites": [["Na", "1a", 0, 0, 0], ["Na", "1e", 0.5, 0.5, 0], ["U", "1f", 0, 0.5, 0.5], ["Pu", "1g", 0.5, 0, 0.5], ["Te", "2m", 0.246, 0, 0.7418], ["Te", "2n", 0.253, 0.5, 0.259]], "relaxed_in": "r²SCAN+rVV10", "before_relaxation": {"source": "a calculated one from the Alexandria database", "space_group": "P2/m", "cell": {"a": 7.753, "b": 4.469, "c": 7.958, "beta": 108.84}, "sites": [["Na", "1a", 0, 0, 0], ["Na", "1e", 0.5, 0.5, 0], ["U", "1f", 0, 0.5, 0.5], ["Pu", "1g", 0.5, 0, 0.5], ["Te", "2m", 0.2414, 0, 0.7349], ["Te", "2n", 0.2509, 0.5, 0.265]]}}, "values": {"formation_energy_eV_per_atom": -1.269, "energy_above_hull_meV_per_atom": 0, "cohesive_energy_eV_per_atom": 4.02, "band_gap_eV": 0.0, "states_at_fermi_level_per_eV_per_atom": 0.3, "unenhanced_sommerfeld_coefficient_mJ_per_K2_per_mol_of_atoms": 0.7, "density_g_per_cm3": 6.63, "volume_Å3_per_atom": 32.53, "magnetic_order": "ferromagnetic", "kind_of_order_is_decided_in_this_method": false, "net_moment_μB_per_formula_unit": 8.0, "formation_energy_with_spin_orbit_eV_per_atom": -1.241, "band_gap_with_spin_orbit_eV": 0.0, "states_at_fermi_level_with_spin_orbit_per_eV_per_atom": 0.32, "dimensions_of_bonding": 3, "is_polar": false, "nearest_neighbours_Å": {"Pu–Te": 3.15, "U–Te": 3.15, "Na–Te": 3.22}, "neighbours": {"Na1": "6 Te (2 at 3.22 and 4 at 3.23 Å) [NaTe₆ octahedron]", "Na2": "6 Te (4 at 3.23 and 2 at 3.24 Å) [NaTe₆ octahedron]", "U": "6 Te (4 at 3.15 and 2 at 3.16 Å) [UTe₆ octahedron]", "Pu": "6 Te (4 at 3.15 and 2 at 3.17 Å) [PuTe₆ octahedron]", "Te1": "2 U at 3.15 Å, 1 Pu at 3.17 Å and 3 Na (1 at 3.22 and 2 at 3.23 Å)", "Te2": "2 Pu at 3.15 Å, 1 U at 3.16 Å and 3 Na (2 at 3.23 and 1 at 3.24 Å)"}, "lowest_mixture_of_other_formulas": [{"formula": "Na3UPu2Te6", "space_group": "C2/m", "share_of_atoms": 0.75, "formation_energy_eV_per_atom": -1.303, "structure_is_from": "Alexandria"}, {"formula": "NaUTe2", "space_group": "R-3m", "share_of_atoms": 0.25, "formation_energy_eV_per_atom": -1.156, "structure_is_from": "Alexandria"}], "energy_above_that_mixture_meV_per_atom": -3}, "notes_on_the_results": {"notes": ["The states at the Fermi level are averaged over about 0.1 eV. Its bands overlap so little that this average may be what gives it most of them, so they and the Sommerfeld coefficient are only rough.", "Through its 6 Te, Na1 shares edges with 6 Na, 4 U and 2 Pu, and corners with 6 Pu. Through its 6 Te, Na2 shares edges with 6 Na, 2 U and 4 Pu, and corners with 6 U. Through its 6 Te, U shares edges with 6 Na, 2 U and 4 Pu, and corners with 6 Na. Through its 6 Te, Pu shares edges with 6 Na, 4 U and 2 Pu, and corners with 6 Na.", "The magnetic order is undecided, since the states that were compared may fill their orbitals differently.", "It has no gap, as the valence and conduction bands overlap, by at least 0.11 eV. DFT can miss strong correlation in the 5f bands of uranium and plutonium, so the real states at the Fermi level may be quite different.", "With spin–orbit coupling it has no gap, as the valence and conduction bands, of both spins together, overlap by at least 0.23 eV. Without it there is none, as they overlap by at least 0.11 eV. The two overlaps come from different k-points, so a change in them needn't all be the coupling's."]}, "run_times": {"relaxation_and_ground_state": ["The learned potential PET-OMat, first guess at the structure, which DFT may not use (8 atoms): 10 s on 4 vCPUs (AMD EPYC).", "r²SCAN+rVV10 single point (8 atoms, 36 k-points, spin-polarised): 7.1 min on 4 vCPUs (Intel Xeon).", "r²SCAN+rVV10 single point, 18 runs (spin-polarised): from 60 s (16 atoms, 100 k-points, light settings) to 18 min (32 atoms, 48 k-points, light settings) on 16 vCPUs, summing to 94 min.", "r²SCAN+rVV10 single point, 2 runs (16 atoms, 196 k-points, spin-polarised): 20 to 29 min each on 32 vCPUs (Intel Xeon).", "r²SCAN+rVV10 relaxation, with its SCF unconverged, 4 runs (spin-polarised): from 93 s (8 atoms, 144 k-points) to 4.4 min (8 atoms, 392 k-points) on 16 vCPUs, summing to 12 min.", "r²SCAN+rVV10 relaxation (8 atoms, 144 k-points, spin-polarised, 6 steps): 19 min on 16 vCPUs (Intel Xeon).", "r²SCAN+rVV10 relaxation, 3 runs (spin-polarised, 4 steps): from 12 min (8 atoms, 336 k-points) to 28 min (16 atoms, 80 k-points) on 32 vCPUs (Intel Xeon), summing to 65 min.", "r²SCAN+rVV10 single point, with its SCF unconverged (16 atoms, 196 k-points, spin-polarised): 14 min on 16 vCPUs (Intel Xeon).", "r²SCAN+rVV10 single point with band energies, 6 runs (8 atoms, 392 k-points, spin-polarised): from 6.9 min (bands at 30 k-points) to 22 min (bands at 265 k-points) on 16 vCPUs, summing to 73 min.", "r²SCAN+rVV10 single point with band energies (8 atoms, 392 k-points, bands at 265 k-points, spin-polarised): 5.5 min on 32 vCPUs (Intel Xeon).", "r²SCAN+rVV10 single point with density of states (8 atoms, 80 k-points, 640-point k-mesh for the density of states, spin-polarised): 2.6 min on 16 vCPUs (AMD EPYC).", "r²SCAN+rVV10+SOC single point with density of states (8 atoms, 80 k-points, 640-point k-mesh for the density of states): 18 min on 16 vCPUs (Intel Xeon).", "r²SCAN+rVV10+SOC single point with band energies (8 atoms, 80 k-points, bands at 18 k-points): 15 min on 16 vCPUs (Intel Xeon).", "Together these used 130 vCPU-hours."]}}